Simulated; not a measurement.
{"formula": "CsK2In3F12", "space_group": "R-3m", "property": "refractive index and optical absorption", "method": {"name": "r²SCAN by independent particles, moved to HSE06's gap, without excitons, local fields, phonons or spin–orbit coupling", "program": "dft", "known_error": "In our tests on 54 crystals with direct gaps over 1.2 eV, it missed the refractive index measured below the gap by 3% on average, while Abbe numbers were about a quarter too high, and absorption near the edge was often only half the measured."}, "notes": ["The onsets rest on HSE06's gap, which is too narrow in such halides, and leave out excitons, which lower a real edge and so take back part of that error. In our tests on five, that gap lay from 1.5 eV under the measured edge of absorption to 0.3 above it.", "The remaining notes are on the crystal's structure and ground state.", "The gap of a halide in r²SCAN is typically 25 to 35% too narrow, by our tests."], "structure": {"cell": {"a": 7.98, "c": 19.029}, "sites": [["Cs", "3a", 0, 0, 0], ["K", "6c", 0, 0, 0.3615], ["In", "9d", 0.5, 0, 0.5], ["F", "18h", 0.1264, 0.8736, 0.1452], ["F", "18h", 0.1347, 0.8653, 0.73]], "relaxed_in": "r²SCAN", "starting_structure": "a calculated one from the Alexandria database"}, "values": {"refractive_index_at_long_wavelengths": 1.41, "electronic_permittivity": 1.98, "refractive_index_at_589_nm": 1.42, "refractive_index_at_589_nm_by_polarisation": {"across c": 1.41, "along c": 1.43}, "birefringence_at_long_wavelengths": 0.02, "birefringence_at_589_nm": 0.021, "abbe_number": 78, "onset_of_direct_absorption_at_1_per_μm_eV": 6.81, "onset_above_band_gap_eV": 0.14, "onset_of_direct_absorption_at_10_per_μm_eV": 7.79, "direct_absorption_at_589_nm_per_μm": 0, "efficiency_of_an_ideal_solar_cell_0.5_μm_thick_by_direct_absorption_percent": 0.0}, "ground_state": {"method": "r²SCAN", "program": "dft", "energy_above_hull_meV_per_atom": 51, "magnetic_order": "none"}, "notes_on_the_results": {"notes": ["Every transition is moved up by 1.32 eV, which makes the least direct gap 6.77 eV, as in HSE06. The band gap in HSE06 is 6.68 eV, and without phonons nothing is absorbed between the two.", "The transition across r²SCAN's least direct gap, at Γ, is allowed: its Kane energy 2|p|²/m is 1.06 eV, as a mean over polarisations (1.6 across c and 0.00 along c). That is summed over the 2 transitions within about 0.03 eV of the lowest.", "Some polarisation reaches 1 per μm at 6.79 eV, and at 7.29 eV all of them do, a spread of 0.50 eV. By axis, it is first reached at 6.79 eV across c and 7.29 eV along c.", "Up to 14 eV, the mean ε₂, smoothed by 0.1 eV, has 5 peaks, of which the lowest in energy and the most prominent are 1.0 at 8.9 eV, 0.85 at 9.6 eV, 1.0 at 10.5 eV and 1.4 at 12.9 eV."]}, "run_times": {"this_property": ["HSE06 single point with band energies (18 atoms, 16 k-points, bands at 3 k-points): 15 s on 16 vCPUs (Intel Xeon).", "r²SCAN single point with independent-particle optics (18 atoms, 4×4×4 k-mesh, 143 bands, k·p interpolation between the k-points): 48 s on 4 vCPUs (Intel Xeon).", "r²SCAN single point with independent-particle optics (18 atoms, 4×4×4 k-mesh, 1 k-point for the optics, 41 empty bands): 20 s on 4 vCPUs (Intel Xeon).", "Together these used 8.5 vCPU-minutes."]}}